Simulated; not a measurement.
{"formula": "Ca3Sc2Ge3O12", "space_group": "Ia-3d", "property": "electric field gradients and quadrupole couplings", "method": {"name": "r²SCAN", "program": "dft", "known_error": "In our tests on 74 crystals, 83 quadrupole couplings of various elements lay typically 10% from the measured ones, and within 25% four times in five, though small ones can be far off."}, "notes": ["The gradients are for atoms at rest. Vzz is the tensor's principal value of largest size. A coupling is the size of eQVzz/h, for the isotope's tabulated quadrupole moment Q (Stone, IAEA, INDC(NDS)-0833, 2021).", "The remaining notes are on the crystal's structure and ground state.", "The gap in r²SCAN is typically 20 to 30% too narrow, by our tests."], "values": {"sites": {"Ca": {"Vzz_1e21_V_per_m2": -2.48, "asymmetry": 0.16, "isotope": "43Ca", "quadrupole_coupling_size_MHz": 2.45, "highest_NQR_line_MHz": 0.523}, "Sc": {"Vzz_1e21_V_per_m2": 0.88, "asymmetry": 0.0, "Vzz_axis": "along ⟨111⟩", "isotope": "45Sc", "quadrupole_coupling_size_MHz": 4.69, "highest_NQR_line_MHz": 1.0}, "Ge": {"Vzz_1e21_V_per_m2": -4.45, "asymmetry": 0.0, "isotope": "73Ge", "quadrupole_coupling_size_MHz": 21.1, "highest_NQR_line_MHz": 3.51}, "O": {"Vzz_1e21_V_per_m2": 9.24, "asymmetry": 0.13, "isotope": "17O", "quadrupole_coupling_size_MHz": 5.72, "highest_NQR_line_MHz": 1.71}}}, "structure": {"cell": {"a": 12.511}, "sites": [["Ca", "24c", 0.125, 0, 0.25], ["Sc", "16a", 0, 0, 0], ["Ge", "24d", 0.375, 0, 0.25], ["O", "96h", 0.0349, 0.0528, 0.6552]], "relaxed_in": "r²SCAN", "starting_structure": "a measured one from the Crystallography Open Database"}, "ground_state": {"method": "r²SCAN", "program": "dft", "energy_above_hull_meV_per_atom": 0, "magnetic_order": "none"}, "notes_on_the_results": {"notes": ["Among the atoms of Sc, Vzz lies along 4 different directions."]}, "run_times": {"this_property": ["r²SCAN single point with electric field gradients (80 atoms, 4×4×4 k-mesh): 23 s on 16 vCPUs (AMD EPYC)."]}}